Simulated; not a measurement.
{"formula": "Sr3CaAu", "space_group": "Cm", "property": "electric field gradients and quadrupole couplings", "method": {"name": "r²SCAN", "program": "our DFT code", "known_error": "These runs use our DFT code's usual PAW data, as the ground state did."}, "notes": ["The gradients are for atoms at rest. Vzz is the tensor's principal value of largest size. A coupling is the size of eQVzz/h, for the isotope's tabulated quadrupole moment Q (Stone, IAEA, INDC(NDS)-0833, 2021). A site's number counts its element's sites in the structure's order.", "Spin–orbit coupling is left out, which can move the gradients at and beside Au. In our tests it moved some heavy elements' by next to nothing, and Bi's in Bi₂Se₃ by over half.", "The gradients are those of the magnetic state, whose order, uneven filling of the orbitals or slight distortion can give a site a gradient or an asymmetry that the structure's symmetry forbids. Where it makes a site's atoms differ, the largest is given. An NQR line leaves out the hyperfine field of that order, which would split it.", "The remaining notes are on the crystal's structure and ground state.", "r²SCAN can give a metal moments that are too large, or that the real one lacks, and can choose the wrong order."], "caution": "Some of these results are doubtful; see the notes after them.", "values": {"sites": {"Sr1": {"Vzz_1e21_V_per_m2": 1.63, "asymmetry": 0.26, "isotope": "87Sr", "quadrupole_coupling_size_MHz": 12.0, "highest_NQR_line_MHz": 1.99}, "Sr2": {"Vzz_1e21_V_per_m2": 2.88, "asymmetry": 0.02, "isotope": "87Sr", "quadrupole_coupling_size_MHz": 21.2, "highest_NQR_line_MHz": 3.54}, "Sr3": {"Vzz_1e21_V_per_m2": -0.77, "asymmetry": 0.63, "isotope": "87Sr", "quadrupole_coupling_size_MHz": 5.66, "highest_NQR_line_MHz": 0.911}, "Sr4": {"Vzz_1e21_V_per_m2": 1.8, "asymmetry": 0.57, "isotope": "87Sr", "quadrupole_coupling_size_MHz": 13.3, "highest_NQR_line_MHz": 2.16}, "Sr5": {"Vzz_1e21_V_per_m2": -1.22, "asymmetry": 0.08, "isotope": "87Sr", "quadrupole_coupling_size_MHz": 9.03, "highest_NQR_line_MHz": 1.5}, "Sr6": {"Vzz_1e21_V_per_m2": 3.75, "asymmetry": 0.52, "isotope": "87Sr", "quadrupole_coupling_size_MHz": 27.6, "highest_NQR_line_MHz": 4.5}, "Ca1": {"Vzz_1e21_V_per_m2": 0.74, "asymmetry": 0.06, "isotope": "43Ca", "quadrupole_coupling_size_MHz": 0.73, "highest_NQR_line_MHz": 0.156}, "Ca2": {"Vzz_1e21_V_per_m2": 1.09, "asymmetry": 0.54, "isotope": "43Ca", "quadrupole_coupling_size_MHz": 1.07, "highest_NQR_line_MHz": 0.223}, "Au1": {"Vzz_1e21_V_per_m2": -6.9, "asymmetry": 0.89, "Vzz_axis": "at 46° to its shortest bond (to Ca)", "isotope": "197Au", "quadrupole_coupling_size_MHz": 91.2, "highest_NQR_line_MHz": 51.2}, "Au2": {"Vzz_1e21_V_per_m2": 11.5, "asymmetry": 0.85, "Vzz_axis": "along b", "isotope": "197Au", "quadrupole_coupling_size_MHz": 153, "highest_NQR_line_MHz": 85.0}}}, "structure": {"cell": {"a": 13.967, "b": 4.213, "c": 16.278, "beta": 116.95}, "sites": [["Sr", "2a", 0, 0, 0], ["Sr", "2a", 0.0067, 0, 0.6164], ["Sr", "2a", 0.2124, 0, 0.4717], ["Sr", "2a", 0.3265, 0, 0.7416], ["Sr", "2a", 0.6687, 0, 0.8786], ["Sr", "2a", 0.6677, 0, 0.2428], ["Ca", "2a", 0.3505, 0, 0.1313], ["Ca", "2a", 0.46, 0, 0.3849], ["Au", "2a", 0.0026, 0, 0.2671], ["Au", "2a", 0.659, 0, 0.5887]], "relaxed_in": "r²SCAN", "starting_structure": "a calculated one from the Alexandria database"}, "ground_state": {"method": "r²SCAN", "program": "our DFT code", "energy_above_hull_meV_per_atom": null, "magnetic_order": "ferromagnetic", "kind_of_order_is_decided_in_this_method": false}, "repeats": [{"of": "a calculation of field gradients", "report": ["Electric field gradients at Au, by VASP in r²SCAN, for the crystal at rest. Vzz is the tensor's principal value of largest size, in 10²¹ V/m², and η its asymmetry. C_Q is the size of eQVzz/h, for ¹⁹⁷Au, which has spin 3/2 and Q = +547 mb. Every atom is held where it was in our DFT code's calculation of the field gradients.", "Au1: Vzz = −6.42 at 46° to its shortest bond (to Ca) and η = 0.93, so ¹⁹⁷Au has C_Q = 84.9 MHz and its NQR line at 48.1 MHz.", "Au2: Vzz = +11.3 along b and η = 0.90, so ¹⁹⁷Au has C_Q = 150 MHz and its NQR line at 84.6 MHz.", "Of these sites Au2 counts, since its gradient is the largest.", "Vzz at other sites: Sr1 +1.72, Sr2 +3.01, Sr3 −0.84, Sr4 +1.84, Sr5 −1.28, Sr6 +3.91, Ca1 +0.69, Ca2 +1.03.", "Spin–orbit coupling is left out, which can move the gradients at and beside Au.", "The number of sites follows from the structure, which the repeat holds, so it isn't checked.", "In our repeats of about 150 crystals, VASP's gradients of over 10²¹ V/m² at Os to Hg differed in size from those of our DFT code by a median 19%, and were the larger four times in five."]}], "notes_on_the_results": {"notes": ["By Löwdin's projections in our DFT code, Au1's d orbitals hold 9.69 electrons, and dxy + dx²−y² − (dxz + dyz)/2 − dz² is 0.00, with z along the axis of Vzz; Au2's d orbitals hold 9.68 electrons, and dxy + dx²−y² − (dxz + dyz)/2 − dz² is 0.00, with z along the axis of Vzz. These counts move charge from anions to cations, so they compare only between sites with like neighbours, and to about 0.03 electron. A positive imbalance makes Vzz more positive, but uneven p orbitals, which aren't counted, often outweigh it.", "The gradient at Au1 and Au2 is less sure than the known error says. Those of linear gold(I) were 11 to 38% too small, and those of square-planar gold(III) up to 1.9 mm/s off, most of all where the measured one is near zero.", "At Sr1, Sr2, Sr3, Sr4, Sr5, Sr6, Ca1 and Ca2, a coarser mesh of k-points may change the gradient by up to a quarter, or by 0.04 × 10²¹ V/m² where it is small.", "Where the asymmetry is near 1, Vzz's sign and axis say little.", "The remaining notes are on the crystal's structure and ground state.", "The crystal's relaxation moved far from the starting structure.", "The magnetic order is undecided, since no order with opposed spins was tried.", "We don't give the energy above the hull, which is in doubt."]}, "run_times": {"this_property": ["Our DFT code, r²SCAN single point with electric field gradients (10 atoms, 1,152 k-points, spin-polarised): 27 min on 16 vCPUs (Intel Xeon).", "Our DFT code, r²SCAN single point with electric field gradients on a coarser k-mesh as a check (10 atoms, 500 k-points, spin-polarised): 25 min on 16 vCPUs (Intel Xeon).", "Our DFT code, r²SCAN single point, 2 runs (10 atoms, 216 k-points, spin-polarised): 6.6 to 7.9 min each on 16 vCPUs (AMD EPYC).", "Together these used 18 vCPU-hours."]}}